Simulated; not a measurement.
{"formula": "Rb3Cd2F7", "space_group": "I4/mmm", "property": "effective masses", "method": {"name": "r²SCAN without spin–orbit coupling or phonons, as the bare bands' conductivity masses, averaged over each edge's carriers at 300 K", "program": "The DFT code and BoltzTraP2 26.3.1", "known_error": "In our tests against HSE06 with spin–orbit coupling, r²SCAN's mean masses were 8% off for the electrons of 12 semiconductors and 13% off for the holes of nine, which were mostly too light."}, "notes": ["A carrier's mass is the harmonic mean over directions.", "The distance to the next band is the least at one k-point, among the states within 0.1 eV of the edge.", "Values are capped at 50 mₑ. A heavier mass is only rough, and the interpolation's noise can make it far too light.", "Coordinates of k are in the reciprocal axes of the conventional cell.", "The remaining notes are on the crystal's structure and ground state.", "The gap of a halide in r²SCAN is typically 25 to 35% too narrow, by our tests."], "structure": {"cell": {"a": 4.416, "c": 22.637}, "sites": [["Rb", "2a", 0, 0, 0], ["Rb", "4e", 0, 0, 0.1844], ["Cd", "4e", 0, 0, 0.402], ["F", "2b", 0, 0, 0.5], ["F", "4e", 0, 0, 0.3048], ["F", "8g", 0, 0.5, 0.0957]], "relaxed_in": "r²SCAN", "starting_structure": "a calculated one, made by putting other elements into a structure from the Materials Project or the Crystallography Open Database and relaxing it with the learned potential PET-OMat"}, "values": {"electron_mass_mₑ": 0.51, "electron_masses_by_direction_mₑ": {"in the ab plane": 0.48, "along c": 0.57}, "electron_density_of_states_mass_mₑ": 0.51, "effective_density_of_conduction_states_at_300_K_per_cm3": 9e+18, "conduction_bottom_at": "Γ", "distance_to_the_next_conduction_band_eV": 1.32, "hole_mass_mₑ": 1.9, "hole_masses_by_direction_mₑ": {"in the ab plane": 1.3, "along c": "over 50"}, "hole_density_of_states_mass_mₑ": 6.8, "effective_density_of_valence_states_at_300_K_per_cm3": 4.4e+20, "valence_top_at": "zone-boundary point k = (0.5, 0.5, 0.5)", "distance_to_the_next_valence_band_eV": 0.0}, "ground_state": {"method": "r²SCAN", "program": "dft", "energy_above_hull_meV_per_atom": 0, "magnetic_order": "none"}, "notes_on_the_results": {"notes": ["Holes, whose edge lies at the zone-boundary point k = (0.5, 0.5, 0.5): 1.28 mₑ in the ab plane and 1000 along c, with a harmonic mean of 1.92. Their density-of-states mass, with all bands and valleys, is 6.77 mₑ. Two bands meet at the edge, to within 5 meV."]}, "run_times": {"this_property": ["r²SCAN single point with band energies, 3 runs (12 atoms, 49 k-points): from 6 s (bands at 1 k-point) to 22 s (bands at 85 k-points) on 4 vCPUs (Intel Xeon), summing to 43 s.", "r²SCAN single point with band energies, 4 runs (12 atoms, 49 k-points): from 10 s (bands at 178 k-points) to 17 s (bands at 320 k-points) on 16 vCPUs (Intel Xeon), summing to 57 s.", "BoltzTraP2, band interpolation and Boltzmann transport (12 atoms, 4 bands, 507 irreducible k-points): 9 s on 4 vCPUs (AMD EPYC).", "Together these used 19 vCPU-minutes."]}}